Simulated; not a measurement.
{"formula": "Ca2Si", "space_group": "Pnma", "property": "point defect", "of": {"defect": "La on Ca's site", "site": ["Ca", "4c", 0.0194, 0.25, 0.1776]}, "method": {"name": "r²SCAN supercell at one k-point, searched from several starting structures in PBEsol, corrected for its size, and set against HSE06's band edges", "program": "VASP 6.6.1, with our DFT code for the band edges and the permittivity, and pydefect 0.10.1 for the correction", "known_error": "Twenty donors' levels were 0.15 eV from measured ones on average, but the seven deeper than 0.1 eV were 0.4 off and the worst 1.4; formation energies were 0.5 eV off for Schottky and Frenkel pairs, nearly all in halides, and a like calculation of neutral oxygen vacancies was 0.8 eV off."}, "notes": ["Only the nearest neighbours are listed, so longer bonds may be left out."], "caution": "Some of these results are doubtful; see the notes after them.", "structure": {"cell": {"a": 7.619, "b": 4.815, "c": 9.007}, "sites": [["Ca", "4c", 0.0194, 0.25, 0.1776], ["Ca", "4c", 0.1537, 0.25, 0.5751], ["Si", "4c", 0.2534, 0.25, 0.8958]], "relaxed_in": "r²SCAN", "starting_structure": "a calculated one from the Materials Project"}, "values": {"host_band_gap_eV": 0.71, "stable_charges": [1, 0], "further_charges_may_be_stable": true, "transition_levels": [{"charges": "+1/0", "above_valence_band_eV": 0.7, "below_conduction_band_eV": 0.01, "kind": "shallow donor"}], "formation_energy_with_fermi_level_at_valence_band_top_eV": {"+1": -0.23, "0": 0.47}, "formation_energy_with_fermi_level_in_mid_gap_eV": 0.12, "growth_for_these_energies": {"favours_the_defect": "most", "chemical_potentials_from_elements_at_0_K_eV": {"La": -0.24, "Ca": 0.0}, "in_equilibrium_with": ["elemental Ca", "solid CaLa₂Si₂ (structure by analogy)"]}}, "ground_state": {"method": "r²SCAN", "program": "our DFT code", "energy_above_hull_meV_per_atom": 0, "magnetic_order": "none"}, "notes_on_the_results": {"notes": ["Charges from +1 to −3 were calculated, in a supercell of 48 atoms whose images lie 11.8 Å apart. There, at one mean-value k-point, away from Γ, VASP relaxed 18 defect structures with PBEsol, and then, with r²SCAN, the best at each charge that the defect held. A relaxation stops, often at its first step in the second functional, once it is predicted to gain under 4 meV more in the first or 8 meV in the second, and that gain is counted. One that runs out of steps may have up to 50 meV left. The size correction (after Kumagai and Oba) uses a static permittivity of 23 to 27 by axis, from our DFT code's perturbation theory with r²SCAN. That functional gives this crystal a direct gap of only 0.54 eV, so the permittivity is a rough one, from a coarse k-mesh that avoids the points of high symmetry. Of two sites it is on the one that is lowest at a charge of +1, by 0.05 eV in PBEsol. Its other charges were started only there, and on another site its levels may differ.", "Aligned by the mean electrostatic potential, HSE06's valence-band top lies 0.10 eV below r²SCAN's, and its conduction-band bottom 0.07 eV above r²SCAN's, whose gap is 0.54 eV with the supercell's settings. Unless it is said below, a deep level stays put while those edges move, so its depth changes by that edge's shift.", "The level (+1/0) is shallow: no deeper state of its electron was found by a search that began in PBEsol, and a hydrogen-like model with a calculated band mass of 0.3 free-electron masses binds it by under 0.01 eV.", "At a charge of +1, it has 5 Si at 3.04 to 3.48 Å and 6 Ca at 3.57 to 3.72 Å, where Ca had 5 Si at 3.10 to 3.56 Å and 6 Ca at 3.54 to 3.72 Å.", "Where La has a partly filled d or f shell, its levels are less sure, since r²SCAN misplaces such a shell. At a charge of −1 the extra electrons spread widely from each of the search's usual starting structures that settled in PBEsol, whose conduction band lies too low. So four distorted starting structures were relaxed again at a k-point where that band lies 0.26 eV higher. None gave a settled structure with those electrons localised in the gap. A DX centre isn't ruled out.", "With the Fermi level at the valence-band top, the formation energy is 1.73 eV at a charge of −1. By these runs that charge is never stable, and in a larger cell the defect may not keep it.", "With the Fermi level less than 0.23 eV above the valence-band top its energy is below zero, so it would form until it had pushed the Fermi level back.", "The remaining notes are on the crystal's structure and ground state.", "At its size, the gap in r²SCAN is typically 20 to 40% too narrow, by our tests, and can be under half the real one."]}, "run_times": {"this_property": ["Our DFT code, r²SCAN single point (12 atoms, 45 k-points): 7 s on 4 vCPUs (AMD EPYC).", "Our DFT code, HSE06 single point with band energies (12 atoms, 54 k-points, bands at 2 k-points): 88 s on 16 vCPUs (AMD EPYC).", "Our DFT code, r²SCAN single point with band energies (12 atoms, 72 k-points, bands at 4 k-points): 14 s on 4 vCPUs (AMD EPYC).", "Our DFT code, r²SCAN DFPT permittivity and Born charges with their ground state (12 atoms, 45 k-points): 2.3 min on 16 vCPUs (AMD EPYC).", "Our DFT code, r²SCAN DFPT Γ-point phonons with their ground state (12 atoms, 45 k-points): 6.8 min on 16 vCPUs (AMD EPYC).", "pydefect, finite-size charge corrections, 18 runs: 2 to 3 s each on 4 vCPUs (AMD EPYC), summing to 41 s.", "Its runs, timed or not, include those on the perfect crystal, and any on an element, but not those behind its hull of competing phases."]}}